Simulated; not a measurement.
{"series": "Ions by the loss of Cl from WF3Clₙ, in the gas", "what_changes": "the number of Cl ligands, n", "about": "These values are gathered from the members' own records, and the series may have further members that aren't given here. A pair of members is compared in the methods that have both. The methods disagree on it if two put it in opposite orders, each by more than any stated margin, and it's otherwise too close to tell if one is within that margin. Signs are counted likewise. A percentage is null where the mean size is within the margin. Agreement between methods doesn't show that they're right.", "quantities": [{"quantity": "the threshold at 0 K of dissociative attachment, with the electron on what is lost, in eV", "methods_and_checks": ["A threshold is the least energy that an electron has to bring for the parts at rest, with no barrier or resonance calculated, and a negative one means that the step gives out energy. Single points in PySCF, in a triple-zeta basis with diffuse functions (quadruple zeta for CCSD(T)), on ωB97X-D3(BJ) structures, with a shared spin–orbit shift and, unless the value is vertical, zero-point energy. A member may never have been made. Each ion has the lowest form that any start reached. Other isomers weren't searched for, and may lie lower. Thresholds of attachment aren't checked against measurements."], "members": [{"member": "e⁻ + WF3Cl → WF3 + Cl⁻", "note": "The triplet of WF3Cl lies too close to its singlet to be sure of its spin. The doublet of WF3 lies too close to its quartet to be sure of its spin.", "ωB97M-V": 0.31, "PBE0-D3(BJ)": 0.19, "r²SCAN-D4": 0.45, "B2GP-PLYP-D3(BJ)": 0.38, "CCSD(T)": 0.3}, {"member": "e⁻ + WF3Cl2 → WF3Cl + Cl⁻", "note": "The triplet of WF3Cl lies too close to its singlet to be sure of its spin.", "ωB97M-V": -0.28, "PBE0-D3(BJ)": 0.02, "r²SCAN-D4": 0.04, "B2GP-PLYP-D3(BJ)": -0.09, "CCSD(T)": -0.25}, {"member": "e⁻ + WF3Cl3 → WF3Cl2 + Cl⁻", "ωB97M-V": -1.14, "PBE0-D3(BJ)": -0.84, "r²SCAN-D4": -0.55, "B2GP-PLYP-D3(BJ)": -0.75, "CCSD(T)": -0.94}], "agreement": {"margin": 0.05, "all methods": {"on_each_member's_sign": {"agree": 2, "disagree": 0, "too_close_to_tell": 1}, "on_each_pair's_order": {"agree": 3, "disagree": 0}}, "PBE0-D3(BJ) against ωB97M-V": {"on_each_member's_sign": {"agree": 2, "disagree": 0, "too_close_to_tell": 1}, "on_each_pair's_order": {"agree": 3, "disagree": 0}, "mean_difference": 0.16, "mean_absolute_difference_as_percent_of_the_mean_size": 41.6, "mean_absolute_difference_in_changes_between_members_as_percent_of_their_mean_size": 29.0}, "r²SCAN-D4 against ωB97M-V": {"on_each_member's_sign": {"agree": 2, "disagree": 0, "too_close_to_tell": 1}, "on_each_pair's_order": {"agree": 3, "disagree": 0}, "mean_difference": 0.35, "mean_absolute_difference_as_percent_of_the_mean_size": 60.7, "mean_absolute_difference_in_changes_between_members_as_percent_of_their_mean_size": 31.0}, "B2GP-PLYP-D3(BJ) against ωB97M-V": {"on_each_member's_sign": {"agree": 3, "disagree": 0}, "on_each_pair's_order": {"agree": 3, "disagree": 0}, "mean_difference": 0.217, "mean_absolute_difference_as_percent_of_the_mean_size": 37.6, "mean_absolute_difference_in_changes_between_members_as_percent_of_their_mean_size": 22.1}, "CCSD(T) against ωB97M-V": {"on_each_member's_sign": {"agree": 3, "disagree": 0}, "on_each_pair's_order": {"agree": 3, "disagree": 0}, "mean_difference": 0.0733, "mean_absolute_difference_as_percent_of_the_mean_size": 13.9, "mean_absolute_difference_in_changes_between_members_as_percent_of_their_mean_size": 14.5}}}, {"quantity": "the threshold at 0 K of dissociative ionisation, in eV", "methods_and_checks": ["A threshold is the least energy that an electron has to bring for the parts at rest, with no barrier or resonance calculated, and a negative one means that the step gives out energy. Single points in PySCF, in a triple-zeta basis with diffuse functions (quadruple zeta for CCSD(T)), on ωB97X-D3(BJ) structures, with a shared spin–orbit shift and, unless the value is vertical, zero-point energy. A member may never have been made. Each ion has the lowest form that any start reached. Other isomers weren't searched for, and may lie lower. The check that follows covers only the members that are marked as within it. On 16 measured thresholds of dissociative ionisation (of halomethanes, three hydrides and three carbonyls), ωB97M-V is off by a mean of 0.25 eV (2.1%), which passes the limit of 3% that was set beforehand, as do its trends."], "members": [{"member": "e⁻ + WF3Cl → WF3⁺ + Cl + 2 e⁻", "note": "The methods disagree on the spin of WF3⁺: the triplet is lower in PBE0-D3(BJ) and B2GP-PLYP-D3(BJ), by up to 0.09 eV. The relaxed WF3⁺ is taken as the singlet in every method. The triplet of WF3Cl lies too close to its singlet to be sure of its spin. Its own record has more doubts.", "ωB97M-V": 12.27, "PBE0-D3(BJ)": 12.23, "r²SCAN-D4": 12.29, "B2GP-PLYP-D3(BJ)": 12.32, "CCSD(T)": 12.33}, {"member": "e⁻ + WF3Cl2 → WF3Cl⁺ + Cl + 2 e⁻", "ωB97M-V": 11.94, "PBE0-D3(BJ)": 11.9, "r²SCAN-D4": 11.92, "B2GP-PLYP-D3(BJ)": 11.92, "CCSD(T)": 11.92}, {"member": "e⁻ + WF3Cl3 → WF3Cl2⁺ + Cl + 2 e⁻", "ωB97M-V": 11.36, "PBE0-D3(BJ)": 11.39, "r²SCAN-D4": 11.47, "B2GP-PLYP-D3(BJ)": 11.39, "CCSD(T)": 11.38}], "agreement": {"margin": 0.05, "all methods": {"on_each_member's_sign": {"agree": 3, "disagree": 0}, "on_each_pair's_order": {"agree": 3, "disagree": 0}}, "PBE0-D3(BJ) against ωB97M-V": {"on_each_member's_sign": {"agree": 3, "disagree": 0}, "on_each_pair's_order": {"agree": 3, "disagree": 0}, "mean_difference": -0.0167, "mean_absolute_difference_as_percent_of_the_mean_size": 0.3, "mean_absolute_difference_in_changes_between_members_as_percent_of_their_mean_size": 7.7}, "r²SCAN-D4 against ωB97M-V": {"on_each_member's_sign": {"agree": 3, "disagree": 0}, "on_each_pair's_order": {"agree": 3, "disagree": 0}, "mean_difference": 0.0367, "mean_absolute_difference_as_percent_of_the_mean_size": 0.4, "mean_absolute_difference_in_changes_between_members_as_percent_of_their_mean_size": 14.3}, "B2GP-PLYP-D3(BJ) against ωB97M-V": {"on_each_member's_sign": {"agree": 3, "disagree": 0}, "on_each_pair's_order": {"agree": 3, "disagree": 0}, "mean_difference": 0.02, "mean_absolute_difference_as_percent_of_the_mean_size": 0.3, "mean_absolute_difference_in_changes_between_members_as_percent_of_their_mean_size": 7.7}, "CCSD(T) against ωB97M-V": {"on_each_member's_sign": {"agree": 3, "disagree": 0}, "on_each_pair's_order": {"agree": 3, "disagree": 0}, "mean_difference": 0.02, "mean_absolute_difference_as_percent_of_the_mean_size": 0.3, "mean_absolute_difference_in_changes_between_members_as_percent_of_their_mean_size": 8.8}}}, {"quantity": "the threshold at 0 K of dissociative attachment, with the electron on what remains, in eV", "methods_and_checks": ["A threshold is the least energy that an electron has to bring for the parts at rest, with no barrier or resonance calculated, and a negative one means that the step gives out energy. Single points in PySCF, in a triple-zeta basis with diffuse functions (quadruple zeta for CCSD(T)), on ωB97X-D3(BJ) structures, with a shared spin–orbit shift and, unless the value is vertical, zero-point energy. A member may never have been made. Each ion has the lowest form that any start reached. Other isomers weren't searched for, and may lie lower. Thresholds of attachment aren't checked against measurements."], "members": [{"member": "e⁻ + WF3Cl → WF3⁻ + Cl", "note": "The triplet of WF3Cl lies too close to its singlet to be sure of its spin.", "ωB97M-V": 2.64, "PBE0-D3(BJ)": 2.62, "r²SCAN-D4": 2.91, "B2GP-PLYP-D3(BJ)": 2.64, "CCSD(T)": 2.51}, {"member": "e⁻ + WF3Cl2 → WF3Cl⁻ + Cl", "ωB97M-V": 0.93, "PBE0-D3(BJ)": 1.26, "r²SCAN-D4": 1.48, "B2GP-PLYP-D3(BJ)": 1.1, "CCSD(T)": 0.88}, {"member": "e⁻ + WF3Cl3 → WF3Cl2⁻ + Cl", "note": "CCSD(T) is unsure, since its triples move it by 0.82 eV for this value.", "ωB97M-V": -0.64, "PBE0-D3(BJ)": -0.19, "r²SCAN-D4": 0.37, "B2GP-PLYP-D3(BJ)": -0.14, "CCSD(T)": -0.45}], "agreement": {"margin": 0.05, "all methods": {"on_each_member's_sign": {"agree": 2, "disagree": 1}, "on_each_pair's_order": {"agree": 3, "disagree": 0}}, "PBE0-D3(BJ) against ωB97M-V": {"on_each_member's_sign": {"agree": 3, "disagree": 0}, "on_each_pair's_order": {"agree": 3, "disagree": 0}, "mean_difference": 0.253, "mean_absolute_difference_as_percent_of_the_mean_size": 19.0, "mean_absolute_difference_in_changes_between_members_as_percent_of_their_mean_size": 14.3}, "r²SCAN-D4 against ωB97M-V": {"on_each_member's_sign": {"agree": 2, "disagree": 1}, "on_each_pair's_order": {"agree": 3, "disagree": 0}, "mean_difference": 0.61, "mean_absolute_difference_as_percent_of_the_mean_size": 43.5, "mean_absolute_difference_in_changes_between_members_as_percent_of_their_mean_size": 22.6}, "B2GP-PLYP-D3(BJ) against ωB97M-V": {"on_each_member's_sign": {"agree": 3, "disagree": 0}, "on_each_pair's_order": {"agree": 3, "disagree": 0}, "mean_difference": 0.223, "mean_absolute_difference_as_percent_of_the_mean_size": 15.9, "mean_absolute_difference_in_changes_between_members_as_percent_of_their_mean_size": 15.2}, "CCSD(T) against ωB97M-V": {"on_each_member's_sign": {"agree": 3, "disagree": 0}, "on_each_pair's_order": {"agree": 3, "disagree": 0}, "mean_difference": 0.00333, "mean_absolute_difference_as_percent_of_the_mean_size": 8.8, "mean_absolute_difference_in_changes_between_members_as_percent_of_their_mean_size": 9.8}}}]}